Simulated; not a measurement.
{"formula": "La2YZrP4", "space_group": "P2/m", "property": "plasma frequency and Fermi velocity", "method": {"name": "r²SCAN", "program": "The DFT code and BoltzTraP2 26.3.1", "known_error": "In our tests on 28 metals, its plasma frequencies missed the measured ones by 13% in the median and were mostly too high, most of all in the magnets Fe and FeSn, at 1.7 and 2.6 times the measured."}, "notes": ["BoltzTraP2 interpolated the bands from 784 irreducible k-points. The sums over the Fermi surface are at 300 K, without spin–orbit coupling. The plasma frequency is Drude's, unscreened. All electrons are taken to have one mean free path λ, which isn't calculated. Correlations that make electrons heavier are left out."], "values": {"plasma_frequency_eV": 3.72, "rms_fermi_velocity_1e5_m_per_s": 7.36, "resistivity_times_mean_free_path_1e-16_ohm_m2": 26.4, "lowest_plasma_frequency_eV": 3.64, "highest_plasma_frequency_eV": 3.81, "resistivity_times_mean_free_path_along_best_axis_1e-16_ohm_m2": 25.5, "resistivity_times_mean_free_path_along_worst_axis_1e-16_ohm_m2": 27.3}, "structure": {"cell": {"a": 7.023, "b": 4.051, "c": 7.084, "beta": 109.15}, "sites": [["La", "1a", 0, 0, 0], ["La", "1e", 0.5, 0.5, 0], ["Y", "1f", 0, 0.5, 0.5], ["Zr", "1g", 0.5, 0, 0.5], ["P", "2m", 0.2524, 0, 0.7282], ["P", "2n", 0.2673, 0.5, 0.2766]], "relaxed_in": "r²SCAN", "starting_structure": "a calculated one from the Alexandria database"}, "ground_state": {"method": "r²SCAN", "program": "dft", "energy_above_hull_meV_per_atom": 29, "magnetic_order": "none"}, "notes_on_the_results": {"notes": ["The plasma frequency is 3.81 eV along b, 3.69 at 13° from [10−1] and 3.64 at 13° from [101], with a root mean square of 3.72. On their own k-mesh, these sums have 0.23 states per eV and atom at the Fermi level.", "The resistivity times λ is 25.5 × 10⁻¹⁶ Ω m² along b, 26.5 at 15° from the normal to the ab plane and 27.3 at 15° from a, with a harmonic mean of 26.4."]}, "run_times": {"this_property": ["r²SCAN single point with band energies, 5 runs (8 atoms, 240 k-points): from 9 s (bands at 113 k-points) to 15 s (bands at 784 k-points) on 16 vCPUs (AMD EPYC), summing to 60 s.", "BoltzTraP2, band interpolation and Boltzmann transport, 3 runs (8 atoms, 2 bands): from 3 s (298 irreducible k-points) to 5 s (784 irreducible k-points) on 4 vCPUs (AMD EPYC), summing to 12 s.", "Together these used 17 vCPU-minutes."]}}